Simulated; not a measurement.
{"formula": "Zr2NbRu3", "space_group": "Cmmm", "property": "optical response and colour of a metal", "method": {"name": "r²SCAN", "program": "dft", "known_error": "In our tests on 21 metals, its reflectance near 633 nm missed the measured one by 4 percentage points in the median, but by 19 to 28 in copper, TiN and AuAl₂, and in an earlier test by 38 in VN."}, "notes": ["The spectrum is that of independent particles, without local fields or spin–orbit coupling. The free electrons' damping isn't calculated, but taken as 0.1 eV. The transitions between bands are smeared by 0.1 eV, and their lifetimes, which would smooth peaks and dips, are left out.", "A reflectance is a flat surface's at normal incidence, and the colour is that of its mirror reflection in daylight. They and ε are means over polarisations. The film is free-standing and has that mean ε, and the sunlight is AM1.5G. The sphere is far smaller than the wavelength, and a value for a range is a mean over photon energy.", "The lowest plasmon is taken as the first energy at which ε₁ rises through zero with an ε₂ under 2, or under 5 if that zero is sharp. The strongest peak of energy loss can lie far higher. Over 8 eV ε₁ often grazes zero, so the plasmon can be many eV wide, and another zero could have counted. Its energy hasn't been tested against measurement."], "structure": {"cell": {"a": 4.568, "b": 13.665, "c": 3.22}, "sites": [["Zr", "4i", 0, 0.335, 0], ["Nb", "2a", 0, 0, 0], ["Ru", "2c", 0.5, 0, 0.5], ["Ru", "4j", 0, 0.1626, 0.5]], "relaxed_in": "r²SCAN", "starting_structure": "a calculated one from the Alexandria database"}, "values": {"unscreened_plasma_energy_of_free_electrons_eV": 4.67, "least_unscreened_plasma_energy_over_polarisations_eV": 3.86, "polarisation_of_plasmon_and_onset": "along c", "lowest_plasmon_eV": 11.59, "interband_onset_eV": null, "reflectance_percent": {"450 nm": 54, "550 nm": 53, "633 nm": 54, "650 nm": 54}, "permittivity_at_633_nm": {"ε1": 8.2, "ε2": 26}, "interband_ε2": {"0.5 eV": 62, "0.75 eV": 44, "1 eV": 30, "1.25 eV": 26, "1.5 eV": 24, "2 eV": 25, "3 eV": 25, "5 eV": 15}, "colour_CIELAB": {"L*": 78, "a*": 1, "b*": -1, "C*": 1}, "sunlight_absorbed_by_an_opaque_piece_percent": 42, "daylight_through_a_10_nm_film_percent": 17, "width_of_hyperbolic_range_eV": 0.0, "absorption_of_a_small_sphere_in_water_um2_per_um3": {"400 to 700 nm": 8.9, "700 to 1350 nm": 4.8}, "mean_interband_ε2_from_800_to_2500_nm": 35}, "ground_state": {"method": "r²SCAN", "program": "dft", "energy_above_hull_meV_per_atom": 38, "magnetic_order": "none"}, "notes_on_the_results": {"notes": ["The free electrons' plasma energy is 4.67 eV (5.0 along a, 3.9 along b and 5.1 along c). The plasmon is given for light polarised along c, where the crystal conducts best. That polarisation's ε₁ first rises through zero at 1.19 eV, but with an ε₂ of 26 that is too damped to count as a plasmon. The lowest zero that is sharp, or has little loss, is the plasmon at 11.59 eV.", "For light polarised along c, the ε₂ of the transitions between bands is already over 1 at 0.3 eV, the lowest energy that is looked at, so no onset is given. A clear window, in which it stays under 1 just above the plasmon, is looked for only where the plasmon lies under 5 eV.", "The absorption of a small sphere of it in water has no strong, clear peak between 0.5 and 5 eV, but rises to 35 μm² per μm³ by 5 eV. The sphere's plasmon needs ε₁ near −3.5 and a small ε₂.", "From 3.18 eV to 3.43 eV, ε₁ is negative for one polarisation and positive for another. But to count as hyperbolic it has to be larger in size than ε₂ in both, and no such range is 0.05 eV wide. Within that stretch it comes nearest at 3.28 eV, where ε is 2.9 + 23i along a, −1.9 + 24i along b and 2.6 + 22i along c."]}, "run_times": {"this_property": ["r²SCAN single point with independent-particle optics (6 atoms, 560 k-points, 140-point k-mesh for the optics, 106 bands, k·p interpolation between the k-points): 80 s on 4 vCPUs (AMD EPYC)."]}}